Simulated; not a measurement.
{"material": "amorphous Zr₈₃Si₁₇ oxide", "family": "amorphous high-κ oxides", "design": {"base": "Zr", "second": "Si", "second_percent": 17, "third": null, "third_percent": 0, "fourth": null, "fourth_percent": 0, "nitrogen": 0}, "nominal_atomic_percent": {"O": 66.67, "Si": 5.67, "Zr": 27.67}, "method": "One cell of this glass, which learned potentials quenched from the melt and DFT then relaxed. One cell's values scatter about the glass's. Springs kept the hot anions from pairing. So fast a quench leaves more disorder than a real glass has, and the composition may really crystallise or unmix. VASP then calculated the cells in r²SCAN+rVV10 at one k-point, without spin. A cell counts as relaxed if no force is over 0.15 eV/Å. A learned potential proposes how the ions follow a strain or a field, and directions in which it slides are pinned. That can leave one cell's modulus a fifth too high. The moduli are Voigt's averages, an upper bound. Neighbours are counted within 1.32 times the cation's usual distance to its three nearest anions, and their means are over the cations. The mean bond length averages each kind of bond's median. The formation energy is from the elements' crystals and molecules, whose runs had their own cutoff and k-meshes, with no correction. The electrons' responses are plain r²SCAN's. The spectrum is of independent electrons on a finer mesh, with the empty bands raised by HSE06's shift. Tauc's line is fitted where α is 30,000 to 200,000 per cm, and no gap is given where it ends well below the cells' lowest transitions. The index is at 633 nm, from ε∞ in a finite field, with that spectrum's dispersion.", "check_against_measurements": {"summary": "Against measurements on dense films and bulk glasses of oxides and oxynitrides, this method's mean error, and its root-mean-square error in a change, were: density 1% low and 5% (45 cases); Young's modulus 18% low and 21% (29 cases); index 1% high and 3% (34 cases); dielectric constant κ 3% low and 37% (76 cases); Tauc gap 13% low and 23% (31 cases, and 1 with no value). Over amorphous materials of all sorts, they were 1% high and 2% for 50 bond lengths, and 1% high and 13% for 53 coordination numbers. No formation energy or thermal conductivity was compared.", "properties": {"density": {"bar": "met", "least_change_taken_as_resolved": "12%"}, "Young's modulus": {"bar": "missed, with an error in a change of 21% (23% among films), against a bar of 11% and 64% for predicting no change", "least_change_taken_as_resolved": "26%"}, "refractive index": {"bar": "missed, with an error in a change of 4.1% among films, against a bar of 3.5% and 19% for predicting no change", "least_change_taken_as_resolved": "7%"}, "dielectric constant κ": {"bar": "missed, with an error in a change of 37% (45% among films), against a bar of 15% and 90% for predicting no change", "least_change_taken_as_resolved": "57%"}, "Tauc gap": {"bar": "missed, with an error in a change of 23%, against a bar of 9% and 39% for predicting no change", "least_change_taken_as_resolved": "26%"}, "mean bond length": {"bar": "missed, with an error in a change of 2.7% among films, against a bar of 2% and 22% for predicting no change", "least_change_taken_as_resolved": "4%"}, "mean coordination number": {"bar": "missed, with an error in a change of 13% (15% among films), against a bar of 10% and 69% for predicting no change", "least_change_taken_as_resolved": "17%"}}}, "known_limit": "In the comparison with measurements, five of nine films with much La or Zr had a calculated κ of 1.6 to 1.8 times the measured one, though two of LaLuO₃ had a third too little. So a rise in κ that comes from adding either may not be real.", "atoms_in_the_cell": {"O": 68, "Si": 6, "Zr": 28}, "density_g_per_cm3": 5.12, "youngs_modulus_gpa": 138.036, "mean_coordination": 6.265, "mean_bond_length_angstrom": 2.096, "formation_energy_ev_per_atom": -3.549, "static_dielectric_constant": 19.338, "refractive_index": 2.112, "tauc_gap_ev": 5.258, "bulk_modulus_gpa": 122.735, "shear_modulus_gpa": 52.583, "electronic_dielectric_constant": 4.317, "hse06_gap_between_levels_at_gamma_ev": 5.174, "failures": [], "structure_from_the_learned_potential": {"cubic_cell_side_angstrom": 10.765, "positions_angstrom": {"O": [[3.815, 3.551, 4.879], [2.641, 9.073, 2.491], [7.883, 6.935, 7.857], [9.699, 4.742, 7.342], [6.023, 1.238, 8.589], [4.721, 4.514, 1.716], [7.17, 1.22, 5.703], [2.716, 3.694, 7.976], [5.013, 7.261, 0.276], [6.868, 8.498, 1.907], [4.906, 2.966, 7.068], [3.682, 1.665, 9.969], [0.734, 8.715, 4.132], [10.19, 0.212, 5.366], [10.468, 9.781, 9.191], [1.233, 8.455, 0.4], [5.788, 4.894, 4.487], [1.324, 3.202, 5.416], [4.589, 1.226, 4.863], [9.819, 7.558, 2.089], [8.382, 0.138, 8.69], [3.741, 0.147, 7.419], [5.04, 6.754, 7.373], [4.998, 7.213, 3.707], [8.246, 2.501, 1.087], [7.437, 7.071, 5.337], [9.963, 7.256, 6.043], [1.194, 1.505, 7.776], [2.951, 0.906, 2.705], [8.014, 3.416, 8.719], [8.878, 10.765, 0.442], [4.218, 9.897, 0.662], [2.562, 9.907, 9.56], [3.152, 8.699, 5.815], [10.418, 7.117, 9.228], [2.876, 3.873, 10.606], [1.58, 6.838, 7.424], [10.2, 1.854, 9.986], [5.337, 10.239, 3.017], [1.272, 5.858, 0.952], [0.03, 3.622, 1.612], [9.388, 2.12, 6.776], [8.488, 0.593, 3.033], [3.222, 6.139, 5.545], [1.216, 9.536, 7.164], [9.43, 5.474, 0.417], [2.478, 3.891, 2.75], [8.408, 9.285, 6.763], [3.198, 6.678, 2.147], [10.744, 1.879, 3.421], [7.347, 6.028, 10.196], [2.823, 6.837, 9.449], [7.518, 3.913, 6.152], [0.343, 4.353, 9.741], [5.168, 2.005, 2.355], [4.746, 5.199, 9.271], [5.826, 9.167, 8.656], [8.196, 8.496, 10.245], [0.387, 10.539, 1.947], [6.12, 3.103, 10.606], [1.579, 1.616, 0.609], [1.038, 6.019, 3.904], [5.837, 9.453, 5.811], [7.267, 3.015, 3.664], [9.466, 4.038, 4.374], [6.371, 0.395, 0.167], [2.205, 0.413, 5.416], [7.509, 5.47, 2.4]], "Si": [[8.469, 7.682, 6.491], [8.987, 9.826, 9.855], [4.48, 0.813, 3.321], [2.675, 10.069, 6.552], [8.689, 3.514, 7.24], [0.122, 4.823, 0.524]], "Zr": [[1.078, 7.583, 2.245], [6.058, 7.123, 9.163], [3.34, 2.692, 1.445], [6.652, 3.654, 1.773], [8.868, 1.844, 4.599], [5.798, 2.903, 5.277], [2.18, 10.236, 0.804], [4.599, 8.338, 2.017], [0.631, 3.937, 3.748], [4.779, 3.119, 9.075], [4.608, 10.587, 9.525], [10.19, 1.529, 1.312], [1.153, 7.304, 5.522], [9.166, 5.689, 9.056], [1.351, 2.585, 9.504], [3.88, 5.28, 3.734], [7.699, 1.775, 9.986], [5.021, 7.745, 5.603], [10.384, 0.311, 7.422], [1.265, 8.239, 9.049], [3.244, 5.725, 7.699], [7.133, 10.47, 1.852], [2.877, 2.331, 6.249], [7.792, 5.232, 4.434], [6.778, 10.543, 7.112], [0.854, 10.729, 3.916], [3.448, 5.794, 0.303], [8.206, 7.076, 1.13]]}}, "structure_relaxed_by_dft": {"cubic_cell_side_angstrom": 10.731, "positions_angstrom": {"O": [[3.809, 3.499, 4.769], [2.61, 9.074, 2.493], [7.872, 6.926, 7.83], [9.714, 4.73, 7.319], [5.993, 1.281, 8.511], [4.718, 4.485, 1.726], [7.152, 1.248, 5.657], [2.688, 3.638, 7.97], [5.011, 7.259, 0.271], [6.839, 8.545, 1.889], [4.885, 3.092, 7.023], [3.688, 1.659, 9.976], [0.74, 8.676, 4.129], [10.181, 0.218, 5.331], [10.405, 9.72, 9.162], [1.231, 8.412, 0.392], [5.775, 4.937, 4.527], [1.328, 3.164, 5.398], [4.583, 1.215, 4.922], [9.767, 7.533, 2.09], [8.327, 0.13, 8.667], [3.733, 0.166, 7.408], [5.026, 6.75, 7.382], [4.995, 7.187, 3.672], [8.194, 2.454, 1.092], [7.386, 7.085, 5.33], [9.922, 7.204, 5.976], [1.176, 1.45, 7.77], [2.922, 0.926, 2.754], [7.992, 3.445, 8.691], [8.818, 10.682, 0.458], [4.208, 9.9, 0.67], [2.57, 9.849, 9.513], [3.181, 8.642, 5.828], [10.376, 7.082, 9.218], [2.85, 3.853, 10.574], [1.571, 6.777, 7.405], [10.118, 1.835, 9.958], [5.271, 10.178, 3.065], [1.261, 5.83, 0.953], [10.728, 3.595, 1.609], [9.345, 2.099, 6.772], [8.474, 0.618, 3.011], [3.247, 6.089, 5.543], [1.216, 9.473, 7.135], [9.381, 5.463, 0.436], [2.462, 3.876, 2.684], [8.413, 9.286, 6.728], [3.188, 6.677, 2.131], [0.006, 1.856, 3.398], [7.302, 5.97, 10.181], [2.817, 6.807, 9.418], [7.516, 3.925, 6.135], [0.31, 4.323, 9.714], [5.191, 1.941, 2.373], [4.724, 5.177, 9.256], [5.817, 9.168, 8.609], [8.101, 8.434, 10.161], [0.367, 10.471, 1.919], [6.096, 3.101, 10.574], [1.567, 1.6, 0.605], [1.086, 5.986, 3.888], [5.816, 9.424, 5.788], [7.268, 3.07, 3.652], [9.463, 4.031, 4.369], [6.342, 0.408, 0.115], [2.214, 0.391, 5.406], [7.466, 5.491, 2.409]], "Si": [[8.456, 7.675, 6.466], [8.918, 9.771, 9.821], [4.449, 0.805, 3.375], [2.684, 10.017, 6.541], [8.685, 3.516, 7.216], [0.105, 4.802, 0.532]], "Zr": [[1.063, 7.561, 2.246], [6.061, 7.135, 9.147], [3.349, 2.65, 1.421], [6.649, 3.667, 1.758], [8.87, 1.842, 4.582], [5.795, 2.931, 5.252], [2.165, 10.194, 0.772], [4.583, 8.329, 2.012], [0.653, 3.911, 3.719], [4.766, 3.115, 9.042], [4.602, 10.567, 9.489], [10.133, 1.497, 1.313], [1.176, 7.272, 5.513], [9.125, 5.653, 9.041], [1.333, 2.571, 9.461], [3.872, 5.266, 3.703], [7.688, 1.789, 9.927], [5.079, 7.675, 5.579], [10.327, 0.277, 7.385], [1.252, 8.187, 9.015], [3.251, 5.68, 7.669], [7.043, 10.528, 1.863], [2.888, 2.307, 6.216], [7.796, 5.236, 4.427], [6.748, 10.536, 7.061], [0.897, 10.682, 3.87], [3.432, 5.773, 0.299], [8.141, 7.072, 1.137]]}}, "run_times": ["melt and quench on the learned potential PET-MAD-S 1.6 (with VASP's single points, to correct its pressure), 6 runs (99 to 102 atoms): 5,682 to 7,324 s each on 4 vCPUs (AMD EPYC).", "r²SCAN+rVV10 relaxation in VASP, 6 runs (99 to 102 atoms): 228 to 685 s each on 16 vCPUs (AMD EPYC, Intel Xeon).", "r²SCAN response to a field in VASP, 4 runs (99 to 102 atoms): 1,128 to 1,693 s each on 16 vCPUs (AMD EPYC, Intel Xeon).", "r²SCAN+rVV10 force constants in VASP, 4 runs (99 to 102 atoms): 540 to 758 s each on 16 vCPUs (AMD EPYC, Intel Xeon).", "r²SCAN+rVV10 elastic constants in VASP, 6 runs (99 to 102 atoms): 747 to 1,381 s each on 16 vCPUs (AMD EPYC, Intel Xeon).", "HSE06 levels in VASP, 4 runs (99 to 102 atoms): 187 to 263 s each on 16 vCPUs (AMD EPYC, Intel Xeon).", "r²SCAN optical spectrum in VASP, 4 runs (99 to 102 atoms): 597 to 912 s each on 16 vCPUs (AMD EPYC)."]}